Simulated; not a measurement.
{"formula": "TaCoPd", "space_group": "C2/m", "property": "Bader charges", "method": {"name": "r²SCAN, with Bader's analysis of the density", "program": "our DFT code", "known_error": "In our tests on over 100 crystals, our DFT code's and VASP's mean charges of an element differed by 0.01 e in the median, and by about 0.3 e at most, in perchlorates, where our DFT code's match a calculation with all the electrons."}, "notes": ["A Bader charge is not an oxidation state: in a salt it's usually smaller, and in an alloy it also counts how the atoms share the space.", "Our own script averages the atoms' charges, and gives any maximum of the density on a bond between two like atoms of a non-metal or metalloid to those atoms.", "Electrons between the atoms, as in an electride, count as an atom's unless the density has a maximum there.", "The values leave out spin–orbit coupling.", "The remaining notes are on the crystal's structure and ground state.", "r²SCAN puts the magnetic metals Cr, Fe and Co too low in energy beside many of their compounds, so one that has been made can seem unstable, most of all where that element is among its competing phases.", "r²SCAN can give a metal moments that are too large, or that the real one lacks, and can choose the wrong order."], "values": {"mean_charges_e": {"Ta": 1.29, "Co": -0.44, "Pd": -0.85}, "mean_basin_volumes_Å3": {"Ta": 13.5, "Co": 12.8, "Pd": 17.2}}, "structure": {"cell": {"a": 9.029, "b": 3.138, "c": 6.559, "beta": 110.17}, "sites": [["Ta", "4i", 0.0133, 0, 0.2417], ["Co", "4i", 0.3394, 0, 0.9537], ["Pd", "4i", 0.3306, 0, 0.3916]], "relaxed_in": "r²SCAN", "starting_structure": "a calculated one from the Alexandria database"}, "ground_state": {"method": "r²SCAN", "program": "our DFT code", "energy_above_hull_meV_per_atom": 28, "magnetic_order": "antiferromagnetic"}, "run_times": {"this_property": ["Our DFT code, r²SCAN single point with Bader charges (12 atoms, 480 k-points, spin-polarised): 80 s on 16 vCPUs (Intel Xeon)."]}}